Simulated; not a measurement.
{"molecule": "RuS2", "what": "The cross section and rate for the ionisation of ruthenium disulfide by electrons, with its polarisability, in the gas", "formula": "RuS2", "about": "Each species is calculated as one molecule in vacuum, in its lowest form found. Molecules are chosen to fill series, and some have never been made.", "series": ["The ions of MS2, in the gas", "The ions of RuSₙ, in the gas"], "method": {"structure": "The lowest form found of the neutral, a triplet, from starts that the learned potential OrbMol-v2 proposed. It was relaxed in ωB97X-D3(BJ), in PySCF.", "cross_section": "The binary-encounter-Bethe (BEB) model of Kim and Rudd (Phys. Rev. A 50, 3954), a formula with no fitted constant, on the binding and kinetic energies of Hartree–Fock orbitals from PySCF 2.15.1. Those are in def2-TZVP. The level with the largest share (85%) of the orbital that ωB97X-D3(BJ)'s ion lacks is moved to ωB97M-V's vertical ionisation energy, as is any that lies above that, and the others keep Hartree–Fock's energies, which are often too deep. The rates depend strongly on those levels, so they're rougher than the peak. It's the total over all the ions that a collision gives, but leaves out excitation followed by autoionisation. Orbitals of like energies are listed together. Atoms beyond Ne have that basis uncontracted, and SBKJC core potentials, after Huo and Kim (Chem. Phys. Lett. 319, 576). Ionisation from those cores is left out.", "on_G₀W₀'s_levels": "The same sum, on ωB97X-D3(BJ)'s orbitals in that basis, with their binding energies from PySCF's G₀W₀ (density-fitted, by analytic continuation), and with no level moved. Each estimates a band of the photoelectron spectrum, without spin–orbit coupling, though beyond about 20 eV a real band often breaks up into satellites. Levels that DFT puts deeper than 40 eV only keep DFT's energies, and are marked so. A level's make-up is Löwdin's, in the free atoms' orbitals. Each spin has levels of its own, which only roughly stand for the ion's multiplets.", "dipole_and_polarisability": "ωB97M-V without its VV10 term, in PySCF, with all electrons in x2c-TZVPPall and diffuse functions. The polarisability is the electronic part alone, from the dipole in small static fields."}, "checks_against_measurements": ["On 1 measured peak cross section of a transition metal's compound, BEB on Hartree–Fock's levels is off by 0.30 Å² (2.0%), but that is too few to judge. BEB on G₀W₀'s levels is off by 9.7%.", "The rates, and the cross sections away from the peak, aren't checked.", "On 23 measured first photoelectron bands of transition metals' compounds (mostly closed shells), G₀W₀ is off by a mean of 0.25 eV (2.6%) and at most 0.7 eV, which passes the limit of 5% that was set beforehand. Their deeper levels aren't checked.", "On 16 measured polarisabilities (of hydrides, halides, three metallocenes and OsO4), ωB97M-V is off by a mean of 0.31 Å³ (3.6%), which passes the limit of 6% that was set beforehand, as do its trends. It had no case like this one, so this counts as unchecked."], "doubts": ["Some of these results are doubtful; see the notes after them."], "vertical_ionisation_energy_eV": {"ωB97M-V": 8.73, "PBE0-D3(BJ)": 8.67, "r²SCAN-D4": 8.55, "B2GP-PLYP-D3(BJ)": 9.42, "CCSD(T)": 8.86}, "Hartree–Fock_orbitals_[binding_eV,kinetic_eV,electrons]": [[9.7, 20.7, 2], [9.7, 29.2, 1, "moved to the ionisation energy"], [10.0, 27.3, 1], [10.1, 23.7, 1], [10.1, 30.1, 1], [10.8, 19.8, 1], [12.6, 30.7, 1], [13.0, 44.5, 1], [13.2, 32.6, 1], [13.5, 37.6, 1], [13.7, 54.9, 1], [14.4, 44.9, 1], [14.4, 62.5, 1], [15.3, 65.2, 1], [16.7, 54.5, 1], [24.2, 17.7, 1], [24.7, 15.5, 1], [25.2, 16.7, 2], [61.2, 60.1, 3], [64.2, 60.1, 3], [88.9, 37.4, 1], [91.5, 37.3, 1]], "BEB_cross_section_Å²": {"10 eV": 0.17, "12 eV": 1.24, "15 eV": 3.1, "20 eV": 5.99, "30 eV": 9.43, "50 eV": 11.8, "70 eV": 12.0, "100 eV": 11.4, "200 eV": 8.86, "500 eV": 5.12, "1000 eV": 3.09}, "its_peak": {"eV": 65, "Å²": 12.1}, "BEB_rate_coefficient_for_Maxwellian_electrons_m³_per_s": {"kT = 2 eV": {"value": 5.8e-16, "with_the_methods'_highest_and_lowest_ionisation_energies": [5.2e-16, 6e-16]}, "kT = 3 eV": {"value": 4.1e-15, "with_the_methods'_highest_and_lowest_ionisation_energies": [3.8e-15, 4.1e-15]}, "kT = 5 eV": {"value": 2.3e-14, "with_the_methods'_highest_and_lowest_ionisation_energies": [2.2e-14, 2.3e-14]}, "kT = 10 eV": {"value": 1e-13, "with_the_methods'_highest_and_lowest_ionisation_energies": [9.8e-14, 1e-13]}}, "on_G₀W₀'s_levels": {"G₀W₀_levels_[binding_eV,kinetic_eV,electrons,make-up]": [[8.5, 35.3, 1, "59% S 3p, 25% Ru 4d"], [8.8, 42.2, 1, "48% S 3p, 46% Ru 4d"], [9.2, 31.6, 1, "77% S 3p, 21% Ru 4d"], [9.3, 38.5, 1, "55% S 3p, 37% Ru 4d"], [9.5, 20.3, 1, "97% S 3p"], [10.1, 20.2, 1, "98% S 3p"], [10.5, 26.8, 1, "73% S 3p, 25% Ru 4d"], [11.2, 42.9, 1, "52% Ru 4d, 45% S 3p"], [11.6, 39.6, 1, "57% Ru 4d, 42% S 3p"], [11.6, 48.4, 1, "60% Ru 4d, 36% S 3p"], [11.8, 55.2, 1, "79% Ru 4d, 21% S 3p"], [12.1, 39.1, 1, "55% Ru 4d, 44% S 3p"], [12.4, 35.2, 1, "52% S 3p, 41% Ru 4d"], [12.4, 41.2, 1, "46% S 3p, 46% Ru 4d"], [12.9, 43.7, 1, "51% Ru 4d, 41% S 3p"], [13.4, 46.0, 1, "62% Ru 4d, 32% S 3p"], [21.0, 17.1, 2, "89% S 3s"], [21.3, 15.3, 2, "82% S 3s"], [53.9, 60.6, 2, "100% Ru 4p", "DFT's"], [55.2, 60.1, 3, "99% Ru 4p", "DFT's"], [56.1, 59.9, 1, "98% Ru 4p", "DFT's"], [78.4, 37.5, 2, "97% Ru 4s", "DFT's"]], "BEB_cross_section_Å²": {"10 eV": 0.382, "12 eV": 1.55, "15 eV": 3.92, "20 eV": 7.1, "30 eV": 11.0, "50 eV": 13.6, "70 eV": 13.8, "100 eV": 13.1, "200 eV": 10.1, "500 eV": 5.79, "1000 eV": 3.48}, "its_peak": {"eV": 64, "Å²": 13.8}, "BEB_rate_coefficient_for_Maxwellian_electrons_m³_per_s": {"kT = 2 eV": 7.6e-16, "kT = 3 eV": 5.1e-15, "kT = 5 eV": 2.7e-14, "kT = 10 eV": 1.2e-13}, "agreement": "Its first level, at 8.54 eV, is 2% below ωB97M-V's vertical ionisation energy without its spin–orbit shift. Its peak is 14% above that on Hartree–Fock's levels, and its rate at kT = 3 eV is 26% above theirs."}, "in_ωB97M-V": {"dipole_moment_D": 1.92, "mean_polarisability_Å³": 13.3}, "atoms_in_ωB97X-D3(BJ)_Å": "Ru 0.000 0.000 0.000; S -0.318 -1.993 0.109; S 1.632 0.730 0.944", "notes_on_the_results": {"doubts": ["The double hybrid lies 0.69 eV outside the other functionals' range for the vertical ionisation energy. Either side may be wrong, as where one determinant describes a species badly.", "The quintet of RuS2 lies too close to its triplet to be sure of its spin.", "In the reference determinant of CCSD(T), RuS2⁺ at the neutral's structure is a mixture of spins (⟨S²⟩ is 1.91, against 0.75 for a pure doublet), which makes CCSD(T) and B2GP-PLYP-D3(BJ) less sure.", "In B2GP-PLYP-D3(BJ), RuS2⁺ at the neutral's structure slid away from the electronic state that it started in."]}, "run_times": ["ωB97X-D3(BJ) relaxations of a neutral species, with its vibrations, and its single points in four functionals and with spin–orbit coupling, and its ions at that structure, its Hartree–Fock orbitals and its dipole in small fields, in PySCF (3 atoms): 1,168 s on 4 vCPUs (AMD EPYC).", "ωB97X-D3(BJ) single points of a neutral and its cation, with the neutral's Hartree–Fock orbitals and G0W0 levels, in PySCF (3 atoms): 82 s on 4 vCPUs (AMD EPYC)."]}